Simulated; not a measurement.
{"formula": "ReSe2Cl12", "space_group": "Fdd2", "property": "refractive index and optical absorption", "method": {"name": "r²SCAN+rVV10 by independent particles, moved to HSE06's gap, without excitons, local fields, phonons or spin–orbit coupling", "program": "dft", "known_error": "We have no test on magnets, and in our tests on 54 other crystals with direct gaps over 1.2 eV, it missed the refractive index measured below the gap by 3% on average."}, "notes": ["In a magnet one shift for all transitions is crude, and those within an ion's own shell, which colour many such crystals, are missing. If p, d or f levels of Re form a band edge, spin–orbit coupling mixes them, which can brighten a weak or forbidden transition, though not one that parity forbids, and can shrink the spread between polarisations.", "Spin–orbit coupling, which is left out, may change the gap and this spectrum.", "The onsets share the error of HSE06's gap. In our one test on a magnet of a 4d or 5d metal HSE06's gap was about 2 eV wider than the measured one, and in 44 magnetic insulators of 3d metals it missed by 0.7 eV on average.", "Coordinates of k are in the reciprocal axes of the conventional cell.", "The remaining notes are on the crystal's structure and ground state.", "Without a U, the gap in r²SCAN+rVV10 of a compound with moments on an open d shell can be several times too narrow.", "With spin–orbit coupling a gap in r²SCAN+rVV10 is usually too narrow, so it needn't be nearer the real one than the gap without.", "The magnetic orders were compared without spin–orbit coupling, which is strong on Re, and can change which is lowest.", "r²SCAN+rVV10 can choose the wrong magnetic order, or give one to a crystal that really has none."], "caution": "The crystal's structure or ground state is in some doubt; see the notes after the results.", "values": {"refractive_index_at_long_wavelengths": 2.18, "electronic_permittivity": 4.74, "refractive_index_at_589_nm": 2.32, "refractive_index_at_589_nm_by_polarisation": {"along a": 2.29, "along b": 2.32, "along c": 2.35}, "birefringence_at_long_wavelengths": 0.037, "birefringence_at_589_nm": 0.053, "abbe_number": null, "onset_of_direct_absorption_at_1_per_μm_eV": 2.62, "onset_above_band_gap_eV": 0.05, "onset_of_direct_absorption_at_10_per_μm_eV": 3.19, "direct_absorption_at_589_nm_per_μm": 0, "efficiency_of_an_ideal_solar_cell_0.5_μm_thick_by_direct_absorption_percent": 8.6}, "structure": {"cell": {"a": 11.461, "b": 12.486, "c": 21.237}, "sites": [["Re", "8a", 0, 0, 0], ["Se", "16b", 0.0083, 0.2211, 0.5831], ["Cl", "16b", 0.1152, 0.1655, 0.5043], ["Cl", "16b", 0.1184, 0.1545, 0.9995], ["Cl", "16b", 0.1216, 0.1609, 0.6587], ["Cl", "16b", 0.1184, 0.4236, 0.5795], ["Cl", "16b", 0.1211, 0.4065, 0.0796], ["Cl", "16b", 0.1203, 0.4195, 0.4237]], "relaxed_in": "r²SCAN+rVV10", "starting_structure": "a measured one from the Crystallography Open Database"}, "ground_state": {"method": "r²SCAN+rVV10", "program": "dft", "energy_above_hull_meV_per_atom": 0, "magnetic_order": "antiferromagnetic"}, "notes_on_the_results": {"notes": ["Every transition is moved up by 1.01 eV, which makes the least direct gap 2.62 eV, as in HSE06. The band gap in HSE06 is 2.57 eV, and without phonons nothing is absorbed between the two.", "The transition across r²SCAN+rVV10's least direct gap, at the zone-boundary point k = (0.5, 0.5, 0.5), is forbidden or nearly so: its Kane energy 2|p|²/m is under 0.01 eV. The first transition at that point whose mean Kane energy is 1 eV or more lies 2.01 eV higher.", "Some polarisation reaches 1 per μm at 2.62 eV, and at 2.71 eV all of them do, a spread of 0.09 eV. By axis, it is first reached at 2.62 eV along a, 2.71 eV along b and 2.62 eV along c.", "Up to 10 eV, the mean ε₂, smoothed by 0.1 eV, has peaks of 3.3 at 3.4 eV, 6.8 at 4.9 eV and 3.9 at 9.8 eV.", "The mean index rises by 0.1673 from 656 to 486 nm, for an Abbe number of 7.9, which doesn't count, since the crystal absorbs at or near those wavelengths.", "Sunlight (AM1.5G) offers 5.3 mA/cm² above the band gap of 2.57 eV, of which a film 500 nm thick on a mirror, with no reflection at its front, absorbs 4.1. With only the radiative loss of a perfect absorber with that gap, a film's efficiency would be 8.6%.", "The remaining notes are on the crystal's structure and ground state.", "The ground state's band edges weren't searched for again with spin–orbit coupling, so its gap with that may be too wide."]}, "run_times": {"this_property": ["HSE06 single point with band energies (30 atoms, 9 k-points, bands at 5 k-points, spin-polarised): 1.9 min on 16 vCPUs (AMD EPYC).", "r²SCAN+rVV10 single point with independent-particle optics (30 atoms, 63 k-points, 279 bands, k·p interpolation between the k-points, spin-polarised): 2.4 min on 16 vCPUs (AMD EPYC).", "r²SCAN+rVV10 single point with independent-particle optics (30 atoms, 63 k-points, 1 k-point for the optics, 62 empty bands, spin-polarised): 2.0 min on 16 vCPUs (AMD EPYC).", "Together these used 1.7 vCPU-hours."]}}